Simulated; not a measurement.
{"fragment": "N2", "formula": "N2", "covered_by": "CN*, 6 in the cell, or 5.3 a nm²", "face": "Mo(110)", "about": "Part of a network of reactions for the thermal atomic layer deposition of Mo on itself. The slab was cut from the crystal at rev-vdW-DF2's lattice (a = 3.149 Å), and is 6.7 Å thick, with its lowest 50% of atoms held. In rev-vdW-DF2's tests of this slab with Cl, CO and an adatom, a finer k-mesh than the energies' moved an energy of adsorption by up to 0.03 eV (1.5%), a wider cell (where the site was the same) by 0.02 eV (0.8%), and more held layers by 0.02 eV (0.9%), where the percentages are of those energies' mean size. ", "method": "Plane-wave PAW DFT in our DFT code. rev-vdW-DF2 made the structures and vibrations, from starts that learned potentials proposed, and r²SCAN+rVV10, optB88-vdW and RPBE are single points on those structures. optB88-vdW is close kin to rev-vdW-DF2, so their agreement shows little. RPBE has no dispersion, so it binds large fragments too weakly, to the slab and to each other. A star marks what is adsorbed. Energies are electronic, with no zero-point energy unless they say so. PET-MAD ran with D3 dispersion. The slab is Mo64, with its lowest 32 atoms held, in a cell of 1.12 nm² by 22.5 Å, with a dipole correction. Its k-mesh is 2×2 shifted for structures and 3×3 for energies, which are extrapolated from a Gaussian smearing of 0.2 eV. Each energy had a search for lower electronic states. rev-vdW-DF2's also tested for a magnet, and the other methods have spin only where it found one. In a bond or a structure the slab's atoms are marked (s) and the layer's (l), and z is from the slab's highest atom under the layer alone. Atoms count as bonded within 1.22 times the sum of their covalent radii plus 0.1 Å, and hollows of different stacking aren't told apart. Wavenumbers are with the slab held still, so by the reduced mass the stretch of a bond to one of its atoms is too low, by up to about half where that atom is much the lighter. The layer is held still too, so the stretch of a heavy atom's bond to one of its light atoms can be several times too low. The layer's copies are spectators, and whatever the equation names is added to them. Every structure has that same count, which stay whole on the slab but are arranged anew, and its energy is taken against the layer alone, as its own search arranged it, which needn't be the lowest way. What is added can squeeze the spectators into the rest of a small cell, which can cost more than on a wide face at this coverage. Only a metal atom that is added, bare or in a complex, may bond to spectators, and not if one of its ligands is their like. Any other bond to one counts as another species, and so as another step. Whether such a layer would form, or last at a process's temperature, isn't tested here.", "the_layer_alone_in_rev-vdW-DF2": {"copies_by_their_bonds": {"C to 3 Mo; N to 3 Mo": 6}}, "known_errors": ["Against 9 binding energies of H, O and small molecules on Ru, Rh and Ir, derived from measurements, the mean absolute error was 0.33 eV (29% of the mean size) in rev-vdW-DF2, 0.49 (43%) in r²SCAN+rVV10, 0.33 (29%) in optB88-vdW and 0.29 (25%) in RPBE. In rev-vdW-DF2, all of them were too strong. RPBE's error is mostly that of NH₃ and two alkanes, which it binds too weakly or not at all. In rev-vdW-DF2, 7 differences between them of over 0.2 eV (0.61 on average) were 25% off, and 100% had the right sign. So rev-vdW-DF2 missed our pass mark (0.2 eV and 25%, with differences under 50% off and 85% right in sign). Trends between faces are barely tested. No measured case had a halogen, a precursor or a large ligand, or was on Mo or a compound.", "That check is of clean faces. Among spectators only two values were checked, water's binding among O on Ru and CO's barrier to burning among O on Rh (with 0.44 of a layer, against the measured 0.5), and the mean absolute error was 0.18 eV (20% of the mean size) in rev-vdW-DF2, 0.33 (37%) in r²SCAN+rVV10, 0.18 (21%) in optB88-vdW and 0.27 (30%) in RPBE. These are too few for a pass.", "A lower arrangement may exist. A fragment that is no step's reactant has seldom had such a start.", "Of 161 random states and tops on covered faces, a search twice as long from another seed found one lower by over 0.1 eV for 29 (18%), by 1.12 eV at most, and only a higher one for 25. It found one for 1 of the 2 that had none.", "In 14 random cases with no spin in the narrower cells, VASP's r²SCAN+rVV10 gave the saddles' heights over their two ends within 0.008 eV of this program's on average (1.0% of their mean size), and 0.04 eV at worst."], "search": "The learned potential PET-MAD relaxed 56 starts, and then 32 changes to the lowest. Another learned potential relaxed the lowest again. DFT relaxed 5 of the proposed structures.", "reaction": "N2(g) → N2*", "its_energy_eV": {"covered": {"rev-vdW-DF2": -0.74, "r²SCAN+rVV10": -0.9, "optB88-vdW": -0.59, "RPBE": 0.17, "range": "1.07 eV, 178% of their mean size (0.31 eV without RPBE)", "signs": "differ, but only by RPBE's"}, "clean": {"rev-vdW-DF2": -1.61, "r²SCAN+rVV10": -1.8, "optB88-vdW": -1.5, "RPBE": -0.78}}, "rise_from_the_clean_face_eV": {"rev-vdW-DF2": 0.87, "r²SCAN+rVV10": 0.89, "optB88-vdW": 0.91, "RPBE": 0.95, "range": "0.08 eV, 9% of their mean size (0.04 eV without RPBE)", "signs": "agree"}, "in_rev-vdW-DF2": {"bonded": "N to 3 Mo (×2)", "bonded_on_the_clean_face": "N to 3 Mo (×2)", "bonds_to_the_slab_Å": {"N1–Mo(s)": [2.09, 2.24, 2.26], "N2–Mo(s)": [2.04, 2.21, 2.21]}, "own_bonds_Å": {"N1–N2": 1.28}, "bader_charge_e": -1.22, "bader_charges_e": {"N1": -0.58, "N2": -0.64}, "work_function_eV": {"the_layer_alone": 5.18, "with_it": 5.28}, "wavenumbers_cm-1": "293 310 335 347 378 1243", "to_the_nearest_spectators_Å": ["N1–N(l) 3.14", "N1–C(l) 3.14", "N1–C(l) 3.16"], "structure_Å": "N1 0.00 0.00 1.20; N2 -1.05 0.73 1.14; Mo(s) -1.44 -0.89 -0.29; Mo(s) 1.30 -0.92 -0.16; Mo(s) 0.37 1.63 -0.29; Mo(s) -2.39 1.65 -0.10; N(l) 2.58 -1.79 1.24; C(l) 1.88 2.50 1.13; C(l) -1.93 -2.50 1.16"}, "run_times": ["a search for a fragment's layers with the learned potential PET-MAD (82 atoms): 533 s on 16 vCPUs (AMD EPYC).", "anneals by molecular dynamics, and relaxations with a learned potential, and not DFT (76 atoms): 77 s on one shared H100.", "relaxations with a learned potential, and not DFT, 2 runs (76 to 78 atoms): 1 to 2 s each on one shared H100.", "rev-vdW-DF2 relaxation of a slab in our DFT code, 10 runs (76 to 78 atoms): 42 to 216 s each on 16 vCPUs (AMD EPYC, Intel Xeon).", "rev-vdW-DF2 single point on a slab in our DFT code, with a search for lower electronic states, 3 runs (76 to 78 atoms): 28 to 404 s each on 16 vCPUs (AMD EPYC).", "a search for a fragment's poses with the learned potential PET-MAD (66 atoms): 85 s on 16 vCPUs (AMD EPYC).", "a search for a fragment's poses among spectators with the learned potential PET-MAD (78 atoms): 108 s on 16 vCPUs (AMD EPYC).", "r²SCAN+rVV10 single point on a slab in our DFT code, with a search for lower electronic states, 2 runs (76 to 78 atoms): 108 to 190 s each on 16 vCPUs (AMD EPYC).", "optB88-vdW single point on a slab in our DFT code, with a search for lower electronic states, 2 runs (76 to 78 atoms): 45 to 51 s each on 16 vCPUs (AMD EPYC).", "RPBE single point on a slab in our DFT code, with a search for lower electronic states, 2 runs (76 to 78 atoms): 36 to 76 s each on 16 vCPUs (AMD EPYC, Intel Xeon).", "rev-vdW-DF2 force constants of an adsorbate by finite differences in our DFT code (78 atoms): 235 s on 16 vCPUs (AMD EPYC)."]}